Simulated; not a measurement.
{"formula": "Mg3BN3", "space_group": "P6_3/mmc", "property": "point defect", "of": {"defect": "interstitial B"}, "method": {"name": "HSE06 supercell at one k-point, with the atoms held where r²SCAN left them after a search in PBEsol, and corrected for its size", "program": "VASP 6.6.1, with our DFT code for the band gap and the permittivities, and pydefect 0.10.1 for the correction", "known_error": "This sort of defect wasn't checked systematically, but donors' levels deeper than 0.1 eV were 0.3 eV from measured ones on average, and anion vacancies' 0.5 eV."}, "notes": ["Charges from +3 to +1 were calculated, in a supercell of 126 atoms whose images lie 10.6 Å apart. There, at one mean-value k-point, away from Γ, VASP relaxed six defect structures with PBEsol, and then, with r²SCAN, the best at each charge that the defect held. A relaxation stops, often at its first step in the second functional, once it is predicted to gain under 4 meV more in the first or 8 meV in the second, and that gain is counted. One that runs out of steps may have up to 50 meV left. The size correction (after Kumagai and Oba) uses a static permittivity of 6.3 to 13.6 by axis.", "Each charge's spin was chosen in PBEsol, at a k-point that splits degenerate levels, so a higher one may be the true one. Only its likeliest places were calculated, so a lower one may have been missed. Only the nearest neighbours are listed, so longer bonds may be left out.", "The remaining notes are on the crystal's structure and ground state.", "The gap in r²SCAN is typically 20 to 30% too narrow, by our tests."], "caution": "Some of these results are doubtful; see the notes after them.", "structure": {"cell": {"a": 3.535, "c": 16.006}, "sites": [["Mg", "2b", 0, 0, 0.25], ["Mg", "4f", "1/3", "2/3", 0.1227], ["B", "2a", 0, 0, 0], ["N", "2c", "1/3", "2/3", 0.25], ["N", "4e", 0, 0, 0.0837]], "relaxed_in": "r²SCAN", "starting_structure": "a measured one from the Crystallography Open Database"}, "values": {"host_band_gap_eV": 2.53, "stable_charges": null, "transition_levels": [{"charges": "+3/+2", "above_valence_band_eV": null, "below_conduction_band_eV": null}, {"charges": "+2/+1", "above_valence_band_eV": null, "below_conduction_band_eV": null}, {"charges": "+1/0", "above_valence_band_eV": null, "below_conduction_band_eV": null}]}, "ground_state": {"method": "r²SCAN", "program": "our DFT code", "energy_above_hull_meV_per_atom": 16, "magnetic_order": "none"}, "notes_on_the_results": {"notes": ["VASP then ran HSE06 on three of the defect's structures and on the perfect cell, with the atoms held. Those are the states that were stable in r²SCAN or might become so, and the hybrid hasn't tested any other charge. The valence-band top is the perfect cell's highest level, moved by r²SCAN's step from its k-point to the true top, and the gap of 2.5 eV is HSE06's by our DFT code.", "A carrier is widely spread in the hybrid. In so small a cell its exchange with itself and the size correction then make its level too deep, so that isn't settled.", "As the Fermi level rises through the gap, the defect's charge seems to go from +3 to +2, then +1, then 0. (+3/+2) isn't settled, and came out 1.96 eV above the valence-band top and 0.57 eV below the conduction-band bottom. (+2/+1) isn't settled: at a charge of +1, a further electron may well be held like the one before it, but this method can't show by how much. (+1/0) isn't settled: at a charge of +1, a further electron may well be held like the one before it, but this method can't show by how much. It isn't known whether the defect can turn negative.", "Counting from the valence-band top, the study from r²SCAN's energies, in the same gap, has (+3/+2) not settled; (+2/+1) not settled; (+1/0) not settled. Not all of that study's levels are settled.", "At a charge of +3, it has 3 N at 1.53 Å. At a charge of +2, with one unpaired electron, it has 3 N at 1.53 Å.", "At a charge of +2 a carrier has a wide orbital, which in so small a cell gains up to 0.08 eV too much by exchange with itself, so it may be bound that much less.", "Not every starting structure settled in the search for a distortion that traps an electron at a charge of +3, so a lower state at a charge of +2 may have been missed.", "These further numbers aren't settled. By HSE06's own states, at +3, +2 and +1, (+2/+1) lies 0.42 eV inside the conduction band. The energy of so spread an electron depends on the cell. At its one k-point, the perfect crystal's lowest empty level lies 0.66 eV above the conduction-band bottom, and the electron gains up to 0.08 eV by exchange with itself.", "HSE06 often makes so wide a gap too narrow, by a few tenths of an eV or, in the widest, by over 2 eV, so levels may lie further from one edge or both than is given, and one just inside the true gap may be missed.", "The remaining notes are on the crystal's structure and ground state.", "Only estimates put some other structures of this formula higher, so one may still be lower. They rest partly on a stored DFT result in our DFT code's r²SCAN+rVV10, shifted by a fit to the scale of our DFT code's r²SCAN, and partly on a structure that a learned potential relaxed, and DFT didn't."]}, "run_times": {"this_property": ["Our DFT code, r²SCAN single point (14 atoms, 98 k-points): 6 s on 4 vCPUs (AMD EPYC).", "Our DFT code, HSE06 single point (14 atoms, 98 k-points): 17 s on 16 vCPUs (AMD EPYC).", "Our DFT code, r²SCAN single point with band energies (14 atoms, 128 k-points, bands at 4 k-points): 8 s on 4 vCPUs (AMD EPYC).", "Our DFT code, r²SCAN DFPT Γ-point phonons, permittivity and Born charges with their ground state (14 atoms, 128 k-points, further k-points of its own for the field's response): 18 s on 16 vCPUs (AMD EPYC).", "pydefect, finite-size charge corrections, 14 runs: 2 to 18 s each on 4 vCPUs (AMD EPYC), summing to 63 s.", "Its runs, timed or not, include those on the perfect crystal, and the semilocal search for the defect's structures."]}}